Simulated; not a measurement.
{"formula": "CaCu2Ga5", "space_group": "Immm", "property": "orbital make-up of the electronic states", "method": {"name": "r²SCAN, with Löwdin's projections of the states", "program": "our DFT code", "known_error": "In our tests on 61 crystals, our DFT code and VASP agreed within 0.05 eV on a centre and 1 point on a share nine times in ten, but another choice of orbitals often changes a share by 10 to 60% of itself, and typically moves a centre by 0.1 eV, or by 0.3 for an early metal's d and 0.7 for a metal's p."}, "notes": ["Our DFT code projects the states on free atoms' orbitals, made orthogonal by Löwdin's method, and our own script averages over energy, so counts and shares are approximate.", "A shell's centre is the mean energy of the middle 80% of its filled states, over all its element's atoms, and its marks are the means around their 10% and 90% points. Its count includes its share of the bonds, so a formally empty shell has one too.", "Energies are from the Fermi level, and states are counted down to −12 eV, or −17 for Ga 4s and Ga 4p. A shell may have gaps between its marks, so its centre is a mean and needn't be a level. Weight in a distant band can pull a mark far out, and the centre too.", "Densities of states are of both spins, and are converged to about 5%, except beside narrow peaks and in dips. Those at the Fermi level are averaged over about 0.1 eV, so beside a steep edge they take in its tail.", "The rest of the states lies in shells that aren't named, such as most elements' outer s, or in no orbital, as between the atoms. Most metals' empty p shells aren't projected on, so their neighbours' counts and shares take in part of that weight.", "The empty d shell of Ca is projected on for the shares, and not for the counts.", "The d shell of Ca is wide enough to take in part of the neighbours' states, so its weight at the Fermi level can be too high."], "structure": {"cell": {"a": 3.96, "b": 7.094, "c": 9.697}, "sites": [["Ca", "2a", 0, 0, 0], ["Cu", "4j", 0.5, 0, 0.2534], ["Ga", "2d", 0.5, 0, 0.5], ["Ga", "8l", 0, 0.1914, 0.3513]], "relaxed_in": "r²SCAN", "starting_structure": "a calculated one from the Open Quantum Materials Database"}, "values": {"filled_shells": {"Cu 3d": {"electrons_per_atom": 9.7, "centre_eV": -3.95, "lower_mark_eV": -4.8, "upper_mark_eV": -2.9}, "Ga 4s": {"electrons_per_atom": 1.2, "centre_eV": -6.5, "lower_mark_eV": -10.5, "upper_mark_eV": -1.8}, "Ga 4p": {"electrons_per_atom": 2.3, "centre_eV": -3.89, "lower_mark_eV": -8.8, "upper_mark_eV": -0.9}}, "states_at_the_fermi_level_per_eV_per_atom": 0.25, "mean_states_per_eV_per_atom_in_ranges_from_the_fermi_level": {"−1.5 to 0 eV": 0.3, "−0.3 to 0 eV": 0.27, "0 to 0.3 eV": 0.26, "0 to 1.5 eV": 0.27}, "shares_at_the_fermi_level_percent": {"Ga 4p": 56, "Ga 4s": 18, "Ca 3d": 11, "Cu 3d": 8, "the rest": 8}, "states_at_the_fermi_level_per_eV_per_atom_of_its_element": {"Ca 3d": 0.21, "Cu 3d": 0.082, "Ga 4s": 0.071, "Ga 4p": 0.22}}, "ground_state": {"method": "r²SCAN", "program": "our DFT code", "energy_above_hull_meV_per_atom": 33, "magnetic_order": "none"}, "notes_on_the_results": {"notes": ["Within 1.5 eV of the Fermi level the density of states, per eV and atom and averaged over about 0.1 eV, is highest (0.44) at the upper end of that range. Within 1.5 eV of the Fermi level it is lowest (0.19) at +0.80 eV."]}, "run_times": {"this_property": ["Our DFT code, r²SCAN single point with density of states, 2 runs (8 atoms, 10×10×10 k-mesh, 19×19×19 k-mesh for the density of states): 43 to 46 s each on 16 vCPUs (AMD EPYC).", "Of these, the runs added for the analysis of the shells (methods run: r²SCAN) used 12 vCPU-minutes.", "Of these, the runs added for the analysis of the Fermi level (methods run: r²SCAN) used 11 vCPU-minutes.", "A calculation may also rest on runs that weren't added for it."]}}